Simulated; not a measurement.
{"formula": "SrF2", "space_group": "Fm-3m", "property": "the gap in a hybrid that is tuned to an exact condition in this crystal", "method": {"name": "an optimally tuned hybrid, starting from the crystal as relaxed in r²SCAN", "program": "Our DFT code; Quantum ESPRESSO 7.5 and the patched development version 8.0dev_s227 for the tuning; Wannier90 4.0.3", "run_in": "an optimally tuned hybrid with spin–orbit coupling", "in_general": "It is a PBE-based variant of Wing et al.'s hybrid (arXiv:2012.03278). Exact exchange has a share 1/ε∞ at long range. At short range it is tuned until removing an electron from a valence Wannier function costs its level's depth. Elements beyond Ni bring spin–orbit coupling. On 16 simple solids' measured cells, ours missed measured gaps by 0.13 eV on average, 0.4 at worst, allowing for omitted zero-point motion. Quantum ESPRESSO gives the energies, Wannier90 the function, pydefect the images' term and our DFT code the bands. Our own scripts find the share and the function's level and spread, and take spin–orbit coupling and off-mesh edges from a simpler hybrid.", "caveats": ["With r²SCAN's permittivity in place of a hybrid's, this version's gaps lay 0.1 eV under the published method's on average in 16 solids, and 0.3 eV under at most."]}, "notes": ["The crystal as relaxed in r²SCAN was calculated, with no atom moved, in a hybrid based on PBE whose share of exact exchange changes smoothly with the distance between electrons, from one value to another, and is half-way at 1.3 Å. That distance, set by a range parameter of 0.2 per bohr, is held fixed. Quantum ESPRESSO and Wannier90 tuned the share, and our DFT code gave the bands.", "The share at short range was tuned on a Wannier function of the topmost isolated valence bands (6 per formula unit), the one whose mean level was highest in a first trial. Its centre is at F, and its spread is 0.76 Å².", "This is the gap of a rigid lattice. Zero-point motion narrows MgO's by 0.5 eV and LiF's by 1.2 (Miglio et al., arXiv:2011.12765; Engel et al., arXiv:2205.04265)."], "structure": {"cell": {"a": 5.791}, "sites": [["Sr", "4a", 0, 0, 0], ["F", "8c", 0.25, 0.25, 0.25]], "relaxed_in": "r²SCAN", "starting_structure": "a measured one from the Crystallography Open Database"}, "values": {"band_gap_by_the_optimally_tuned_hybrid_in_eV": 12.09, "excess_of_the_least_direct_gap_over_the_band_gap_by_the_optimally_tuned_hybrid_in_eV": 0.05, "tuned_share_of_exact_exchange_at_short_range_in_%": 43.8, "spread_of_the_Wannier_function_that_it's_tuned_on_in_Å²": 0.76}, "notes_on_the_results": {"notes": ["At long range the share is 46.3%, the inverse of the electronic permittivity, which by perturbation theory in r²SCAN is 2.16.", "In exact theory, taking an electron out of the highest filled level costs just that level's depth. A solid's bands are too spread out to show whether a hybrid obeys this, so it is asked of the function. In a cell of 24 atoms, with 1.32 eV added for the hole's periodic images, taking the electron out cost 0.28 eV more than the depth at a share of 39%, and 0.07 eV less than the depth at a share of 45%. A straight line through those gives the tuned share, 43.8%. An error of a tenth in the images' term would move that by 2.2 points.", "Band gap in the tuned hybrid, with spin–orbit coupling: 12.09 eV, indirect, from X to Γ. The least direct gap is 12.15 eV, at Γ. Without the coupling the band gap is the same."]}, "run_times": {"this_calculation": ["Our DFT code, r²SCAN DFPT permittivity and Born charges with their ground state (3 atoms, 6×6×6 k-mesh): 5 s on 4 vCPUs (Intel Xeon).", "pydefect, image-charge correction: 2 s on 4 vCPUs (AMD EPYC).", "Our DFT code, PBE-based global hybrid single point with band energies (3 atoms, 5×5×5 k-mesh, bands at 4 k-points): 22 s on 16 vCPUs (AMD EPYC).", "Our DFT code, range-separated hybrid single point (3 atoms, 5×5×5 k-mesh): 7 s on 16 vCPUs (Intel Xeon).", "Our DFT code, r²SCAN+SOC single point with band energies (3 atoms, 5×5×5 k-mesh, with a search for the band edges over many further k-points): 8 s on 4 vCPUs (Intel Xeon).", "Our DFT code, PBE-based global hybrid+SOC single point with band energies (3 atoms, 5×5×5 k-mesh, bands at 1 k-point): 10 s on 16 vCPUs (Intel Xeon)."]}}